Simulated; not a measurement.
{"formula": "ZnV2O6", "space_group": "Pbcn", "property": "phonon spectrum", "method": {"name": "harmonic phonons by finite displacements in r²SCAN", "program": "The DFT code for the forces and phonopy 4.13 for the interpolation, with our own scripts for the force constants and sums", "known_error": "In our tests of r²SCAN on insulators without moments, the highest optical frequency at Γ, without any longitudinal shift, was typically 1.3% from the measured one (91 crystals) and the entropy at 298 K 1.2% (62), with nine in ten within about 6 and 4%, but one soft polar mode was 30% too low."}, "notes": ["The force constants are from frozen waves at 12 distinct wavevectors, on a superlattice that is at least 11 Å across.", "The LO–TO splitting is from Born charges and ε∞ found by perturbation theory with r²SCAN.", "The sums over the modes are given whether or not the crystal survives to each temperature, and leave out anharmonicity and thermal expansion.", "An instability between the calculated wavevectors could be missed, as could a weak one to a uniform strain.", "The Debye temperature is that of a Debye spectrum with the same mean frequency, and can lie far from the usual one, which rests on the sound waves.", "The dispersion's lines are in the reciprocal axes of the conventional cell, and run from Γ up to the wave that doubles the primitive cell. A point with * is interpolated, which is least sure for the lowest branches, and can make a real mode imaginary. At ζ = 0 the longitudinal modes have their shift for that direction. Only the lowest and the highest modes are listed, and … stands for the rest.", "Wavevectors q are in the reciprocal axes of the conventional cell.", "The remaining notes are on the crystal's structure and ground state.", "In our tests on thirteen oxides of pentavalent V, the gap in r²SCAN was from 13% narrower than the measured one to 30% wider, and more often wider."], "caution": "The crystal's structure or ground state is in some doubt; see the notes after the results.", "structure": {"cell": {"a": 13.515, "b": 5.589, "c": 4.778}, "sites": [["Zn", "4c", 0, 0.188, 0.25], ["V", "8d", 0.1627, 0.3158, 0.7464], ["O", "8d", 0.0837, 0.1247, 0.5988], ["O", "8d", 0.0984, 0.3997, 0.0516], ["O", "8d", 0.2467, 0.3644, 0.4046]], "relaxed_in": "r²SCAN", "starting_structure": "a calculated one from the Materials Cloud three-dimensional crystals database, as copied in the data set Massive Atomic Diversity"}, "values": {"has_imaginary_modes": false, "highest_frequency_cm-1": 932, "optical_frequencies_at_gamma_cm-1": [68, 68, 88, 113, 115, 116, 119, 120, 140, 151, 159, 160, 162, 164, 166, 169, 178, 188, 198, 198, 211, 213, 221, 221, 226, 231, 239, 240, 240, 247, 254, 274, 275, 279, 283, 286, 293, 297, 298, 298, 308, 309, 309, 322, 325, 327, 327, 331, 335, 338, 343, 344, 348, 355, 360, 375, 380, 393, 396, 397, 403, 404, 418, 418, 422, 422, 428, 454, 456, 462, 466, 467, 474, 478, 490, 492, 493, 497, 498, 503, 537, 589, 596, 605, 606, 635, 645, 650, 691, 704, 720, 727, 742, 745, 767, 777, 830, 832, 847, 852, 868, 868, 903, 927, 930], "frequencies_at_zone_boundary_cm-1": {"q = (1/2, 0, 0)": [33, 33, 52, 52, 89, 89, 96, 96, 120, 120, 122, 122, 156, 156, 160, 160, 164, 164, 193, 193, 194, 194, 210, 210, 226, 226, 230, 230, 238, 238, 240, 240, 245, 245, 275, 275, 281, 281, 290, 290, 301, 301, 303, 303, 310, 310, 316, 316, 328, 328, 338, 338, 342, 342, 348, 348, 359, 359, 378, 378, 394, 394, 401, 401, 410, 410, 420, 420, 427, 427, 455, 455, 464, 464, 474, 474, 484, 484, 493, 493, 499, 499, 522, 522, 592, 592, 605, 605, 644, 644, 677, 677, 718, 718, 729, 729, 774, 774, 831, 831, 849, 849, 865, 865, 906, 906, 929, 929], "q = (0, 1/2, 0)": [76, 76, 94, 94, 114, 114, 126, 126, 134, 134, 138, 138, 153, 153, 166, 166, 174, 174, 178, 178, 191, 191, 204, 204, 237, 237, 240, 240, 243, 243, 255, 255, 260, 260, 270, 270, 286, 286, 291, 291, 292, 292, 293, 293, 319, 319, 323, 323, 335, 335, 345, 345, 347, 347, 348, 348, 361, 361, 367, 367, 381, 381, 392, 392, 432, 432, 438, 438, 440, 440, 443, 443, 445, 445, 456, 456, 471, 471, 484, 484, 529, 529, 544, 544, 590, 590, 604, 604, 673, 673, 683, 683, 689, 689, 732, 732, 765, 765, 784, 784, 835, 835, 880, 880, 895, 895, 919, 919], "q = (1/2, 1/2, 0)": [84, 84, 91, 91, 111, 111, 126, 126, 134, 134, 139, 139, 151, 151, 169, 169, 174, 174, 176, 176, 191, 191, 204, 204, 234, 234, 241, 241, 252, 252, 254, 254, 259, 259, 269, 269, 285, 285, 291, 291, 292, 292, 294, 294, 319, 319, 323, 323, 330, 330, 340, 340, 345, 345, 355, 355, 360, 360, 372, 372, 377, 377, 395, 395, 427, 427, 440, 440, 441, 441, 441, 441, 451, 451, 454, 454, 471, 471, 484, 484, 528, 528, 544, 544, 594, 594, 602, 602, 674, 674, 678, 678, 696, 696, 728, 728, 765, 765, 785, 785, 835, 835, 880, 880, 895, 895, 919, 919], "q = (0, 0, 1/2)": [97, 97, 104, 104, 120, 120, 125, 125, 132, 132, 141, 141, 160, 160, 168, 168, 182, 182, 183, 183, 198, 198, 221, 221, 226, 226, 228, 228, 242, 242, 246, 246, 248, 248, 260, 260, 273, 273, 283, 283, 288, 288, 291, 291, 296, 296, 312, 312, 316, 316, 322, 322, 351, 351, 362, 362, 370, 370, 374, 374, 383, 383, 399, 399, 411, 411, 419, 419, 436, 436, 444, 444, 450, 450, 456, 456, 494, 494, 503, 503, 515, 515, 517, 517, 581, 581, 594, 594, 648, 648, 665, 665, 734, 734, 755, 755, 787, 787, 818, 818, 851, 851, 872, 872, 885, 885, 905, 905], "q = (1/2, 0, 1/2)": [100, 100, 100, 100, 118, 118, 118, 118, 145, 145, 145, 145, 159, 159, 159, 159, 181, 181, 181, 181, 211, 211, 211, 211, 227, 227, 227, 227, 244, 244, 244, 244, 258, 258, 258, 258, 277, 277, 277, 277, 286, 286, 286, 286, 301, 301, 301, 301, 322, 322, 322, 322, 359, 359, 359, 359, 371, 371, 371, 371, 390, 390, 390, 390, 415, 415, 415, 415, 437, 437, 437, 437, 456, 456, 456, 456, 498, 498, 498, 498, 516, 516, 516, 516, 587, 587, 587, 587, 658, 658, 658, 658, 741, 741, 741, 741, 806, 806, 806, 806, 858, 858, 858, 858, 899, 899, 899, 899], "q = (1/2, 1/2, 1/2)": [108, 108, 108, 108, 121, 121, 121, 121, 150, 150, 150, 150, 166, 166, 166, 166, 176, 176, 176, 176, 192, 192, 192, 192, 216, 216, 216, 216, 256, 256, 256, 256, 268, 268, 268, 268, 288, 288, 288, 288, 296, 296, 296, 296, 315, 315, 315, 315, 319, 319, 319, 319, 356, 356, 356, 356, 374, 374, 374, 374, 403, 403, 403, 403, 412, 412, 412, 412, 439, 439, 439, 439, 453, 453, 453, 453, 492, 492, 492, 492, 503, 503, 503, 503, 607, 607, 607, 607, 622, 622, 622, 622, 763, 763, 763, 763, 778, 778, 778, 778, 854, 854, 854, 854, 898, 898, 898, 898], "q = (0, 1/2, 1/2)": [110, 110, 110, 110, 120, 120, 120, 120, 147, 147, 147, 147, 168, 168, 168, 168, 177, 177, 177, 177, 190, 190, 190, 190, 219, 219, 219, 219, 255, 255, 255, 255, 265, 265, 265, 265, 285, 285, 285, 285, 300, 300, 300, 300, 317, 317, 317, 317, 321, 321, 321, 321, 354, 354, 354, 354, 372, 372, 372, 372, 401, 401, 401, 401, 414, 414, 414, 414, 442, 442, 442, 442, 450, 450, 450, 450, 492, 492, 492, 492, 502, 502, 502, 502, 607, 607, 607, 607, 623, 623, 623, 623, 765, 765, 765, 765, 777, 777, 777, 777, 854, 854, 854, 854, 898, 898, 898, 898]}, "dispersion_cm-1": {"(ζ, 0, 0)": {"ζ = 0": [0, 0, 0, 68, 68, 88, 114, 115, 116, 119, 120, 140, 151, 160, 163, 164, 166, "…", 868, 903, 909, 927, 930], "ζ = 1/4*": [16, 27, 46, 51, 76, 83, 107, 117, 119, 120, 120, 135, 146, 152, 159, "…", 867, 904, 908, 928, 930], "ζ = 1/2": [33, 33, 52, 52, 89, 89, 96, 96, 120, 120, 122, 122, 156, 156, 160, 160, 164, 164, 193, 193, 194, 194, 210, 210, 225, 225, 230, 230, 238, 238, "…", 831, 831, 849, 849, 865, 865, 906, 906, 929, 929]}, "(0, ζ, 0)": {"ζ = 0": [0, 0, 0, 68, 68, 88, 113, 116, 116, 119, 120, 140, 151, 159, 160, 163, 164, "…", 868, 868, 892, 903, 927, 930], "ζ = 1/4*": [38, 57, 86, 89, 90, 93, 115, 122, 123, 123, 131, 145, 148, 152, 157, "…", 885, 889, 897, 922, 924], "ζ = 1/2": [76, 76, 94, 94, 114, 114, 126, 126, 134, 134, 138, 138, 153, 153, 166, 166, 174, 174, 178, 178, 191, 191, 204, 204, 237, 237, 240, 240, 243, 243, "…", 784, 784, 835, 835, 880, 880, 895, 895, 919, 919]}, "(0, 0, ζ)": {"ζ = 0": [0, 0, 0, 68, 68, 88, 113, 115, 116, 119, 120, 140, 151, 159, 160, 163, 164, "…", 852, 868, 868, 927, 928, 930], "ζ = 1/4": [68, 75, 89, 93, 100, 101, 121, 122, 125, 126, 133, 136, 145, 152, 161, "…", 866, 871, 901, 913, 929], "ζ = 1/2": [97, 97, 104, 104, 121, 121, 125, 125, 132, 132, 141, 141, 160, 160, 168, 168, 183, 183, 183, 183, 198, 198, 221, 221, 226, 226, 228, 228, 242, 242, "…", 818, 818, 851, 851, 872, 872, 885, 885, 905, 905]}}, "density_of_states": {"bin_width_cm-1": 50, "percent_of_modes": [0, 3, 8, 9, 8, 11, 10, 9, 8, 7, 4, 2, 3, 2, 3, 4, 2, 4, 2]}, "mean_frequency_cm-1": 400, "mean_frequency_by_element_cm-1": {"Zn": 162, "V": 353, "O": 456}, "debye_temperature_of_the_mean_frequency_K": 768, "widest_gap_cm-1": 0, "zero_point_energy_meV_per_atom": 74.5, "vibrational_free_energy_meV_per_atom": {"50 K": 74, "100 K": 73, "200 K": 66, "298 K": 52, "600 K": -25, "1000 K": -182}, "vibrational_entropy_J_per_K_mol_atoms": {"50 K": 0.7, "100 K": 3.4, "200 K": 10.5, "298 K": 16.9, "600 K": 31.4, "1000 K": 43.4}, "isochoric_heat_capacity_J_per_K_mol_atoms": {"50 K": 1.9, "100 K": 6.5, "200 K": 14.0, "298 K": 18.1, "600 K": 22.7, "1000 K": 24.1}, "isochoric_specific_heat_at_298_K_J_per_g_K": 0.62, "mean_on_site_force_constant_N_per_m": {"Zn": 126, "V": 526, "O": 238}, "rms_displacement_along_one_axis_at_298_K_Å": {"Zn": 0.084, "V": 0.065, "O": 0.079}, "rms_displacement_along_one_axis_at_0_K_Å": {"Zn": 0.043, "V": 0.037, "O": 0.055}, "rms_displacement_by_axis_at_298_K_Å": {"Zn": {"a": 0.082, "b": 0.093, "c": 0.076}, "V": {"a": 0.066, "b": 0.066, "c": 0.064}, "O": {"a": 0.078, "b": 0.082, "c": 0.075}}}, "measured": ["Measured on V2ZnO6 (C2/m): highest zone-centre phonon 914 cm⁻¹ (powder, Raman)."], "ground_state": {"method": "r²SCAN", "program": "dft", "energy_above_hull_meV_per_atom": 11, "magnetic_order": "none"}, "notes_on_the_results": {"notes": ["The optical frequencies at Γ are without the shift of the longitudinal modes, which takes none above the highest.", "The zone's boundary is listed only where a wave doubles the cell. The softest mode there has 38% of its kinetic energy on V, 36% on O and 26% on Zn, and moves the atoms mostly along b.", "The spectrum has no gap wider than 6 cm⁻¹.", "The remaining notes are on the crystal's structure and ground state.", "Another structure of this formula, one from the Materials Project in space group C2/m, lies 6 meV per atom below the crystal."]}, "run_times": {"this_property": ["r²SCAN single point, 127 runs: from 23 s (36 atoms, 96 k-points) to 2.2 min (72 atoms, 48 k-points) on 16 vCPUs (AMD EPYC), summing to 2.6 h.", "r²SCAN single point, 56 runs (144 atoms, 24 k-points): 98 s to 6.2 min each on 16 vCPUs, summing to 3.3 h.", "r²SCAN DFPT permittivity and Born charges with their ground state (36 atoms, 40 k-points, further k-points of its own for the field's response): 31 s on 16 vCPUs (AMD EPYC).", "phonopy, phonon spectrum and thermal properties from given force constants (36 atoms): 12 s on 4 vCPUs (AMD EPYC).", "phonopy, phonon density of states from given force constants (36 atoms): 5 s on 4 vCPUs (AMD EPYC).", "phonopy, phonon dispersion from given force constants (36 atoms): 4 s on 4 vCPUs (AMD EPYC).", "Together these used 95 vCPU-hours."]}}